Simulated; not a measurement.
{"formula": "Zr6C5O", "space_group": "C2/m", "property": "Bader charges", "method": {"name": "r²SCAN, with Bader's analysis of the density", "program": "our DFT code", "known_error": "In our tests on over 100 crystals, our DFT code's and VASP's mean charges of an element differed by 0.01 e in the median, and by about 0.3 e at most, in perchlorates, where our DFT code's match a calculation with all the electrons."}, "notes": ["A Bader charge is not an oxidation state: in a salt it's usually smaller, and in an alloy it also counts how the atoms share the space.", "Our own script averages the atoms' charges, and gives any maximum of the density on a bond between two like atoms of a non-metal or metalloid to those atoms.", "Electrons between the atoms, as in an electride, count as an atom's unless the density has a maximum there."], "structure": {"cell": {"a": 5.75, "b": 9.955, "c": 5.75, "beta": 109.55}, "sites": [["Zr", "4i", 0.2447, 0, 0.7567], ["Zr", "8j", 0.2457, 0.1701, 0.2474], ["C", "2a", 0, 0, 0], ["C", "4g", 0, 0.3326, 0], ["C", "4h", 0, 0.1672, 0.5], ["O", "2d", 0, 0.5, 0.5]], "relaxed_in": "r²SCAN", "starting_structure": "a calculated one from the Alexandria database"}, "values": {"mean_charges_e": {"Zr": 2.0, "C": -2.1, "O": -1.48}, "mean_basin_volumes_Å3": {"Zr": 11.6, "C": 14.6, "O": 12.1}}, "ground_state": {"method": "r²SCAN", "program": "our DFT code", "energy_above_hull_meV_per_atom": 0, "magnetic_order": "none"}, "run_times": {"this_property": ["Our DFT code, r²SCAN single point with Bader charges (12 atoms, 576 k-points): 11 s on 16 vCPUs (AMD EPYC)."]}}